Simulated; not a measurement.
{"formula": "Y6CuSe3S2", "space_group": "C2/m", "property": "plasma frequency and Fermi velocity", "method": {"name": "r²SCAN", "program": "The DFT code and BoltzTraP2 26.3.1", "known_error": "In our tests on 28 metals, its plasma frequencies missed the measured ones by 13% in the median and were mostly too high, most of all in the magnets Fe and FeSn, at 1.7 and 2.6 times the measured."}, "notes": ["BoltzTraP2 interpolated the bands from 1720 irreducible k-points. The sums over the Fermi surface are at 300 K, without spin–orbit coupling. The plasma frequency is Drude's, unscreened. All electrons are taken to have one mean free path λ, which isn't calculated. Correlations that make electrons heavier are left out."], "values": {"plasma_frequency_eV": 2.43, "rms_fermi_velocity_1e5_m_per_s": 3.82, "resistivity_times_mean_free_path_1e-16_ohm_m2": 34.7, "lowest_plasma_frequency_eV": 2.35, "highest_plasma_frequency_eV": 2.5, "resistivity_times_mean_free_path_along_best_axis_1e-16_ohm_m2": 32.6, "resistivity_times_mean_free_path_along_worst_axis_1e-16_ohm_m2": 36.8}, "structure": {"cell": {"a": 6.949, "b": 12.019, "c": 7.014, "beta": 109.26}, "sites": [["Y", "4i", 0.2485, 0, 0.7663], ["Y", "8j", 0.24, 0.1632, 0.2321], ["Cu", "2a", 0, 0, 0], ["Se", "2d", 0, 0.5, 0.5], ["Se", "4h", 0, 0.1712, 0.5], ["S", "4g", 0, 0.3343, 0]], "relaxed_in": "r²SCAN", "starting_structure": "a calculated one from the Alexandria database"}, "ground_state": {"method": "r²SCAN", "program": "dft", "energy_above_hull_meV_per_atom": 0, "magnetic_order": "none"}, "notes_on_the_results": {"notes": ["The plasma frequency is 2.50 eV at 12° from [101], 2.43 at 12° from [10−1] and 2.35 along b, with a root mean square of 2.43. On their own k-mesh, these sums have 0.36 states per eV and atom at the Fermi level.", "The resistivity times λ is 32.6 × 10⁻¹⁶ Ω m² along [101], 35.1 along [10−1] and 36.8 along b, with a harmonic mean of 34.7."]}, "run_times": {"this_property": ["r²SCAN single point with band energies, 7 runs (12 atoms, 192 k-points): from 15 s (bands at 84 k-points) to 92 s (bands at 1,720 k-points) on 16 vCPUs (AMD EPYC), summing to 4.4 min.", "BoltzTraP2, band interpolation and Boltzmann transport, 4 runs (12 atoms, 5 bands): from 4 s (84 irreducible k-points) to 15 s (1,720 irreducible k-points) on 4 vCPUs (AMD EPYC), summing to 27 s.", "Together these used 72 vCPU-minutes."]}}